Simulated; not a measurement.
{"formula": "FeIr2", "space_group": "Cmcm", "property": "band gap", "method": {"name": "HSE06, without phonons or spin–orbit coupling", "program": "dft", "known_error": "In our tests HSE06 closed several narrow gaps, of up to 0.3 eV, and an optical one of 0.75 eV. A zero can also be false where the real crystal has a lower symmetry."}, "notes": ["The remaining notes are on the crystal's structure and ground state.", "r²SCAN puts the magnetic metals Cr, Fe and Co too low in energy beside many of their compounds, so one that has been made can seem unstable, most of all where that element is among its competing phases.", "A non-collinear magnetic order, of which none was calculated, may be lower.", "r²SCAN can give a metal moments that are too large, or that the real one lacks, and can choose the wrong order."], "caution": "The crystal's structure or ground state is in some doubt; see the notes after the results.", "values": {"band_gap_eV": 0.0}, "structure": {"cell": {"a": 2.724, "b": 13.809, "c": 4.331}, "sites": [["Fe", "4c", 0, 0.1082, 0.25], ["Ir", "4c", 0, 0.4422, 0.25], ["Ir", "4c", 0, 0.7738, 0.25]], "relaxed_in": "r²SCAN", "starting_structure": "a calculated one from the Alexandria database"}, "ground_state": {"method": "r²SCAN", "program": "dft", "energy_above_hull_meV_per_atom": 96, "band_gap_eV": 0.0, "band_gap_with_spin_orbit_eV": 0.0, "magnetic_order": "antiferromagnetic"}, "notes_on_the_results": {"notes": ["The remaining notes are on the crystal's structure and ground state.", "Another structure of this formula, one from Alexandria in space group C2/m, lies 46 meV per atom below the crystal.", "In its magnetic order, a distortion strains the crystal by up to 0.2% and shifts atoms by up to 0.02 Å, which is averaged out in the structure that is given."]}, "run_times": {"this_property": ["HSE06 single point with band energies (12 atoms, 120 k-points, bands at 10 k-points, spin-polarised): 12 min on 16 vCPUs (AMD EPYC).", "HSE06 single point (12 atoms, 120 k-points, spin-polarised): 7.3 min on 16 vCPUs (AMD EPYC).", "Together these used 5.2 vCPU-hours."]}}